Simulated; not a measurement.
{"formula": "Rb3KAs2O5", "space_group": "Cm", "property": "band gap", "method": {"name": "HSE06, without phonons or spin–orbit coupling, but for the values that name the coupling", "program": "dft", "known_error": "In our tests on crystals other than halides to which it gave 4 to 6 eV, HSE06 missed 14 measured band gaps by 0.4 eV on average, nearly always too narrow, and 28 edges of absorption by as much, either way."}, "notes": ["HSE06's band edges were sought on its k-mesh, at points where the ground state's bands lie at or near their edges, and where its own levels pointed to a narrower gap. So a place that symmetry doesn't fix is usually taken from those bands, and is only rough.", "Coordinates of k are in the reciprocal axes of the conventional cell."], "structure": {"cell": {"a": 9.635, "b": 6.475, "c": 7.505, "beta": 100.14}, "sites": [["Rb", "2a", 0, 0, 0], ["Rb", "2a", 0.0206, 0, 0.5188], ["Rb", "2a", 0.3353, 0, 0.3405], ["K", "2a", 0.6678, 0, 0.6449], ["As", "2a", 0.3724, 0, 0.8413], ["As", "2a", 0.6633, 0, 0.1877], ["O", "2a", 0.5634, 0, 0.9537], ["O", "4b", 0.094, 0.2911, 0.2863], ["O", "4b", 0.379, 0.2097, 0.7001]], "relaxed_in": "r²SCAN", "starting_structure": "a calculated one from the Open Quantum Materials Database"}, "values": {"band_gap_eV": 4.64, "gap_type": "indirect, but nearly direct", "valence_top_at": "Γ", "conduction_bottom_at": "near k = (0.31, 0.28, −0.47)", "least_direct_gap_eV": 4.65, "least_direct_gap_at": "Γ", "band_gap_with_spin_orbit_eV": 4.63}, "ground_state": {"method": "r²SCAN", "program": "dft", "energy_above_hull_meV_per_atom": 33, "band_gap_eV": 3.87, "magnetic_order": "none"}, "notes_on_the_results": {"notes": ["The gap with spin–orbit coupling is HSE06's, less the 0.01 eV that the coupling takes from the gap in r²SCAN on this structure."]}, "run_times": {"this_property": ["HSE06 single point with band energies (11 atoms, 30 k-points, bands at 10 k-points): 17 s on 16 vCPUs (AMD EPYC).", "r²SCAN+SOC single point with band energies (11 atoms, 48 k-points, with a search for the band edges over many further k-points): 17 s on 16 vCPUs (AMD EPYC).", "Together these used 9.1 vCPU-minutes.", "Of these, the runs added for a study of the band edges with spin–orbit coupling (methods run: r²SCAN+SOC) used 4.5 vCPU-minutes.", "A calculation may also rest on runs that weren't added for it."]}}